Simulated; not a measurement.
{"formula": "SrY2Mg9", "space_group": "R-3m", "property": "electric field gradients and quadrupole couplings", "method": {"name": "r²SCAN", "program": "dft", "known_error": "In our tests on 74 crystals, none a known magnet or with a U, 83 quadrupole couplings lay typically 10% from the measured ones, but small ones can be far off, and in four salts with nearly degenerate d orbitals Fe's Mössbauer splittings were mostly 1.6 to 3 times too large."}, "notes": ["The gradients are for atoms at rest. Vzz is the tensor's principal value of largest size. A coupling is the size of eQVzz/h, for the isotope's tabulated quadrupole moment Q (Stone, IAEA, INDC(NDS)-0833, 2021). A site's number counts its element's sites in the structure's order.", "The gradients are those of the magnetic state, whose order, uneven filling of the orbitals or slight distortion can give a site a gradient or an asymmetry that the structure's symmetry forbids. Where it makes a site's atoms differ, the largest is given. An NQR line leaves out the hyperfine field of that order, which would split it."], "caution": "Some of these results are doubtful; see the notes after them.", "values": {"sites": {"Sr": {"Vzz_1e21_V_per_m2": null}, "Y": {"Vzz_1e21_V_per_m2": null}, "Mg1": {"Vzz_1e21_V_per_m2": 0.49, "asymmetry": 0.0, "Vzz_axis": "along c", "isotope": "25Mg", "quadrupole_coupling_size_MHz": 2.35, "highest_NQR_line_MHz": 0.706}, "Mg2": {"Vzz_1e21_V_per_m2": -0.77, "asymmetry": 0.0, "Vzz_axis": "along c", "isotope": "25Mg", "quadrupole_coupling_size_MHz": 3.68, "highest_NQR_line_MHz": 1.11}, "Mg3": {"Vzz_1e21_V_per_m2": -0.34, "asymmetry": 0.3, "Vzz_axis": "towards a neighbouring Mg", "isotope": "25Mg", "quadrupole_coupling_size_MHz": 1.66, "highest_NQR_line_MHz": 0.489}}}, "structure": {"cell": {"a": 6.14, "c": 29.625}, "sites": [["Sr", "3a", 0, 0, 0], ["Y", "6c", 0, 0, 0.1469], ["Mg", "3b", 0, 0, 0.5], ["Mg", "6c", 0, 0, 0.3344], ["Mg", "18h", 0.164, 0.836, 0.2478]], "relaxed_in": "r²SCAN", "starting_structure": "a calculated one from the Alexandria database"}, "ground_state": {"method": "r²SCAN", "program": "dft", "energy_above_hull_meV_per_atom": 14, "magnetic_order": "antiferromagnetic"}, "notes_on_the_results": {"notes": ["In 10²¹ V/m², Vzz comes out as under 0.005 in size at Sr and +1.47 (asymmetry 0.00) at Y. That isn't given as a value, since it changes much with the k-points.", "At Mg3, a coarser mesh of k-points changes the gradient by 7%.", "The remaining notes are on the crystal's structure and ground state.", "Only some starts reach its moments, and DFT often gives such a metal moments that the real one lacks, so this one's may not be real."]}, "run_times": {"this_property": ["r²SCAN single point with electric field gradients (24 atoms, 392 k-points, spin-polarised): 9.6 min on 32 vCPUs (AMD EPYC).", "r²SCAN single point with electric field gradients (24 atoms, 128 k-points, spin-polarised): 54 s on 16 vCPUs (AMD EPYC).", "Together these used 5.3 vCPU-hours."]}}